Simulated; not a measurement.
{"formula": "Cu2FeSe4", "space_group": "Imma", "property": "Bader charges", "method": {"name": "r²SCAN, with Bader's analysis of the density", "program": "our DFT code", "known_error": "In our tests on over 100 crystals, our DFT code's and VASP's mean charges of an element differed by 0.01 e in the median, and by about 0.3 e at most, in perchlorates, where our DFT code's match a calculation with all the electrons."}, "notes": ["Sites are numbered by element in the order of the structure's list, and are given only where an element's atoms differ by 0.05 e or more.", "A Bader charge is not an oxidation state: in a salt it's usually smaller, and in an alloy it also counts how the atoms share the space.", "Our own script averages the atoms' charges, and gives any maximum of the density on a bond between two like atoms of a non-metal or metalloid to those atoms.", "Electrons between the atoms, as in an electride, count as an atom's unless the density has a maximum there.", "The remaining notes are on the crystal's structure and ground state.", "Without a U, r²SCAN can turn an insulating sulfide or selenide with moments into a metal, as r²SCAN did GaV₄S₈ in our tests, though most such metals had no gap in HSE06 either.", "r²SCAN can give a metal moments that are too large, or that the real one lacks, and can choose the wrong order."], "values": {"mean_charges_e": {"Cu": 0.52, "Fe": 1.02, "Se": -0.51}, "charges_of_unlike_sites_e": {"Cu1": 0.55, "Cu2": 0.48, "Se1": -0.56, "Se2": -0.47}, "mean_basin_volumes_Å3": {"Cu": 13.4, "Fe": 10.5, "Se": 25.2}}, "structure": {"cell": {"a": 6.969, "b": 7.1, "c": 11.178}, "sites": [["Cu", "4a", 0, 0, 0], ["Cu", "4e", 0, 0.25, 0.608], ["Fe", "4c", 0.25, 0.25, 0.25], ["Se", "8h", 0, 0.0106, 0.2566], ["Se", "8i", 0.2288, 0.25, 0.0186]], "relaxed_in": "r²SCAN", "starting_structure": "a calculated one from the Alexandria database"}, "ground_state": {"method": "r²SCAN", "program": "our DFT code", "energy_above_hull_meV_per_atom": 86, "magnetic_order": "antiferromagnetic"}, "run_times": {"this_property": ["Our DFT code, r²SCAN single point with Bader charges (14 atoms, 300 k-points, spin-polarised): 1.9 min on 16 vCPUs (Intel Xeon)."]}}